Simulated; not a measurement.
{"film": "amorphous In–Ga–Zn oxide (In:Ga:Zn = 10:1:1)", "defect": "a proton", "series": "Protons in whole cells of amorphous In–Ga–Zn oxides, from film to film", "method": "Plane-wave PAW DFT in our DFT code, at the one k-point (¼, ¼, ¼) and at the film's own fixed lattice. r²SCAN found the structures, with the middle of a smooth cutoff at 330 eV in the searches and then at 540 eV. HSE06, DD-PBE0 and HISS are single points at those structures, at 510 eV. DD-PBE0 has 1/ε∞ = 0.25 of exact exchange, by the film's calculated ε∞, and HISS is a double range-separated hybrid. An even number of electrons was relaxed without spin, and then tested for a lower magnetic state in r²SCAN, but not in the hybrids. \"HSE06, relaxed\" has each structure converged again in HSE06. The search alone was at the k-point (½, ½, ½). A site is named by the metals about its O in the perfect film. The proton was relaxed from three starts on every O, and from more on the lower ones, with no anneal of the film. The hydride was relaxed in holes throughout the cell, and again about the lowest. A minimum or a hop wasn't kept if its atoms that move over 0.5 Å are 20 or more, and form a chain across the cell, and so join their own images. A glass can relax for good when it's disturbed. So at low or limiting minima the defect was undone and the film relaxed, and any gain of over 0.05 eV was added back there, and at each minimum that is nearer to that film than to the first. That test can miss a gain, so a low site may still owe some of its depth to one. It can also find a gain that a form hadn't taken, which puts that form too high. At −1, H was also searched throughout the cell as a hydroxyl beside two electrons that metals trap, mostly by drawing two metals together as the O between them made way. That search was at (¼, ¼, ¼), and passed over any form whose undoing left the glass itself lower. Each such form has its own correction for images. It had no hops, so how fast it arises is unknown. The table's energies are r²SCAN single points at 540 eV on the search's structures. An O's lowest minimum may also be one that the search for hops came upon, and the low sites were searched hardest. The cell's lowest were relaxed again at 540 eV. A linear fit of ours, of the hybrids' energies to interatomic distances, then picked any further minima of charge +1 that a hybrid might put under the lowest, and up to three of those were converged too. One was passed over if it lay in another relaxed film, or if its own or a neighbour's undoing showed a gain in r²SCAN, or by that fit one of over half its depth in a hybrid. No value is the fit's. A formation energy has the Fermi level at the same method's conduction edge, with the atoms at rest, counts O from ½O₂ and H from ½H₂, and has Kumagai and Oba's correction for a charge's images, as the mean over the cell's converged structures at that charge. The level is the Fermi level at which the lowest forms that were found at the two charges tie, wherever they lie in the cell. It's counted from that edge, so one in the gap is negative. Lengths, charges and harmonic wavenumbers are r²SCAN's. In, Ga and Zn count as bonded to O within 2.65, 2.35 and 2.5 Å, and to H within 2.45, 2.2 and 2.25. A bond to O is broken or made if it passes that by 0.15 Å on both sides.", "film's_making": "The film is modelled by 7 cubic, periodic and stoichiometric cells of 177 atoms, with no surface and no hydrogen of their own. A learned potential cooled each from a melt, at 30 K/ps from 1,900 to 700 K, at no pressure. Most compositions were cooled more slowly, but those like this one then tend to crystallise. 1 more of this film's cells was dropped for beginning to crystallise. r²SCAN relaxed the cells to zero pressure, though a cube keeps a shear stress of about 1 GPa, and aged them: it put a vacancy (neutral, and +2) or a proton at each O, or a hydride beside each metal atom, relaxed, undid that and relaxed again, and kept any form that was over 0.04 eV lower with no O–O or metal–metal bond. A wider search can still find lower ones. A sputtered or ALD film isn't made so, and its structure may differ.", "known_errors": "In six cells of different compositions, r²SCAN's search for the proton went on with more starts at every O and about 70% more hops, which lowered the lowest site in one, by 0.06 eV. An anneal by a learned potential, of 32 ps at up to 900 K, then led to a deeper site in two, by 0.12 and 0.18 eV (9 and 15% of the long-range barrier), or in all six, by up to 0.5, if changes that span the cell count. None of those cells was of lowered density. Some of a site's depth in a hybrid may be a gain of the film's that r²SCAN lacks. The remaining tests were of defects at single sites in such films. Forms in five compositions were relaxed again in cells eight times as large, in r²SCAN at the lower cutoff and with no new search. Some bare vacancies then gave their electrons to the band, and fell by 0.4 to 1.5 eV (30% of r²SCAN's gap or more), so the small cell can hold forms that a film wouldn't. They were all three neutral ones whose filled level lay within 0.3 eV of the conduction edge, three of 13 from there to 0.7, and seven of nine at +1 within 0.6, but none of 13 deeper forms. With electrons kept at the defect, 39 levels moved by 0.05 eV (root mean square; 4% of that gap), and 81 formation energies by 0.06, but 20 others, in which more than five atoms move over 0.5 Å, by 0.18 (15%). At the same structures, 16 r²SCAN levels differed in VASP by 0.04 eV, and 40 formation energies by 0.07 (root mean squares; 3 and 5% of the gap). From each method's conduction edge, 29 levels lay on average 0.57 eV higher in r²SCAN than in the RPA with G₀W₀'s edge, and 0.40 higher in HSE06 (19 and 14% of G₀W₀'s gap). DD-PBE0's and HISS's differed from the RPA's by 2 and 5% of it (root mean squares), though their gaps are 17% wider. Those tests were made before the hydroxyl was searched at −1. With about twice the starts its energy stayed within 0.05 eV at 17 of 24 sites, fell at six, by up to 0.3 eV (about 25% of r²SCAN's gap), and rose at one, by 0.4. A site then also starts from the whole cell's other minima, which lowered about one in eight, by a median of 0.3 eV and up to 1.2. Others may be missed by as much. In cells eight times as large, 20 forms with two electrons trapped beside one H were relaxed again too. Five of the nine whose filled level lay over r²SCAN's conduction edge or within 0.3 eV of it gave them to the band, but none of 11 deeper ones. With their electrons kept, their levels moved by 0.05 eV (root mean square; 3% of r²SCAN's gap). With the hydroxyl, 13 r²SCAN levels differed in VASP by 0.02 eV (2% of the gap), and 11 lay on average 0.57 eV over the RPA's, HSE06's 0.36 over, DD-PBE0's 0.04 under and HISS's 0.06 over (19, 12, 1 and 2% of G₀W₀'s gap). The correction for images puts its whole charge at the H, which by a model of two point charges lowers its level by about 0.02 eV. ", "lab_check": "We found no measured thermodynamic level or formation energy of this defect in an amorphous film, so those and their trends with composition are unchecked. r²SCAN and HSE06 make H a shallow donor in crystalline ZnO, In₂O₃ and β-Ga₂O₃, as H or muonium is observed to be, while DD-PBE0 and HISS put its (+1/−1) level 0.3 eV under β-Ga₂O₃'s conduction edge. In dense amorphous InGaZnO₄ each method makes the lowest H⁺ stabler than the lowest H⁻ up to the conduction edge, in all eight cells, and in HSE06 no neutral atom was stable at any of 58 sites, as measured carriers and muons imply. A hydroxyl beside two trapped electrons, which was searched after that check, is stabler than the cell's lowest H⁺ at the edge in one of them in DD-PBE0 and HISS, and in none in r²SCAN or HSE06. With no bar set, H⁻'s filled level there (at the 50 or so sites where it stood out from the valence band) was on average 27% shallower in HSE06 than a measured state that grows with H but may be OH's, and 3 to 6% deeper in HISS and DD-PBE0. Five of hydrogen's harmonic wavenumbers in crystalline ZnO and In₂O₃ were 5.3% from measured ones in r²SCAN (root mean square, with the stretches' anharmonicity taken out), which just misses our bar of 5%. HSE06's gap of amorphous InGaZnO₄ is 21% under measured ones, and DD-PBE0's and HISS's are 8 to 9% over.", "cell": {"name": "cell 6", "atoms": "In60 Ga6 Zn6 O105", "side_Å": 13.31, "film's_density_g/cm³": 6.57, "defects_per_cm³": "4e+20"}, "table_in_r²SCAN": {"columns": "the O and its metals; and at its lowest minimum, H's distances to that O and to the next in Å, the furthest move of an atom of the film in Å, and the energy. Energies are in eV, over the table's lowest.", "rows": ["72 In3 0.970 2.81 0.5 0.58", "73 In3Zn 1.002 1.78 0.2 1.80", "74 In3 0.973 2.35 0.4 0.85", "75 In3Ga 0.993 1.93 0.8 1.13", "76 In3 0.970 2.28 0.6 0.19", "77 In4 1.020 1.51 0.8 1.22", "78 In3Ga 0.999 1.65 0.4 1.35", "79 In4 0.988 2.00 0.7 1.12", "80 In2Zn2 1.011 1.58 0.8 0.51", "81 In4 1.020 1.59 0.9 0.58", "82 In2Ga 1.019 1.64 0.5 0.69", "83 In2GaZn 0.998 1.80 0.7 0.56", "84 In3 0.981 1.86 0.3 0.98", "85 In3 1.049 1.43 0.6 0.28", "86 In3Zn 0.973 2.06 0.5 0.68", "87 In4 0.992 1.77 0.5 1.16", "88 In4 1.005 1.58 0.4 0.84", "89 In3Zn 1.017 1.66 1.1 0.35", "90 In3 1.014 1.57 1.3 0.81", "91 InGaZn 1.005 1.75 0.3 0.16", "92 In2Ga 1.044 1.52 1.2 0.80", "93 In2Ga 0.982 1.87 0.6 0.91", "94 In3 0.970 2.60 0.4 0.91", "95 In4 1.006 1.69 0.4 1.33", "96 In3Zn 0.977 1.97 0.5 1.25", "97 In4 0.975 2.04 2.3 0.31", "98 In3 0.974 2.16 0.7 0.70", "99 In4 0.984 1.93 1.1 1.22", "100 In3Zn 0.967 2.20 0.9 0.96", "101 In3 1.010 1.63 0.9 0.79", "102 In3 1.028 1.56 1.3 0.45", "103 In3Zn 0.978 2.02 0.7 1.33", "104 In4 1.006 1.63 0.3 0.45", "105 In4 0.989 1.76 0.8 0.50", "106 In2Zn 0.968 2.59 0.6 0.17", "107 In3Ga 0.998 1.71 0.6 1.30", "108 In3Zn 0.972 2.49 1.0 1.03", "109 In4 1.013 1.61 0.5 0.79", "110 In4 0.979 2.03 1.1 0.26", "111 In4 1.017 1.50 0.3 0.79", "112 In4 0.990 1.77 0.9 0.73", "113 In3Zn 0.970 2.18 0.4 1.10", "114 In3 0.974 2.29 0.6 0.85", "115 In3Ga 1.001 1.73 0.3 1.73", "116 In3 1.042 1.50 0.9 0.33", "117 In4 0.975 2.29 0.9 1.03", "118 In4 0.992 1.75 1.0 0.25", "119 In3Zn 1.048 1.49 0.8 1.32", "120 In4 0.972 2.55 0.7 0.84", "121 In4 0.992 1.67 0.8 0.27", "123 In3Ga 1.027 1.53 0.6 0.78", "124 In4 0.984 2.03 0.7 0.51", "125 In4 0.991 1.78 0.5 1.37", "126 In3Ga 0.969 2.19 0.7 0.83", "127 In4 0.999 1.71 1.3 1.31", "128 In2Zn2 0.968 2.25 0.8 0.25", "129 In3Ga 0.989 1.96 0.5 1.48", "130 In4 0.995 1.76 0.8 0.89", "131 In3Zn 0.984 1.95 1.5 0.68", "132 In4 0.987 1.73 0.8 1.18", "133 In4 0.968 2.39 0.5 0.90", "134 In3 1.015 1.62 1.0 0.43", "135 In2Ga 0.988 2.08 0.7 0.81", "136 In3Ga 0.976 1.99 1.2 0.41", "137 In2Ga 0.988 1.71 1.2 0.25", "138 InGa2 0.984 2.18 0.6 0.83", "139 In3 0.994 1.80 0.3 0.00", "140 In4 0.977 2.26 0.5 1.08", "141 In4 0.982 1.92 1.3 0.67", "142 In4 1.009 1.59 0.9 0.50", "143 In3 0.975 2.32 0.5 0.63", "144 In4 1.026 1.58 0.7 1.06", "145 In2Ga 0.999 1.70 0.6 0.73", "146 In3 0.969 2.28 0.3 1.11", "147 In3Zn 1.052 1.44 1.0 0.41", "149 In4 0.973 1.97 0.2 0.77", "150 In3Zn 0.973 2.28 1.0 0.81", "151 In4 0.997 1.87 1.7 1.02", "152 In3Ga 1.041 1.47 0.3 0.73", "153 In4 0.972 2.46 0.4 1.05", "154 InGa2 0.977 2.58 0.6 1.64", "155 In3 0.974 2.13 0.3 0.91", "156 In3 0.997 1.66 0.9 0.65", "157 In3Ga 0.987 1.76 0.2 1.04", "158 In4 0.987 1.88 0.7 0.77", "159 In2Zn2 1.026 1.51 0.7 0.60", "161 In4 0.994 1.68 1.3 0.90", "162 In3Zn 1.015 1.63 0.5 1.77", "163 In3Zn 1.005 1.59 0.6 1.29", "164 In3 1.019 1.54 0.5 0.25", "165 In4 0.989 1.82 0.5 1.02", "166 In4 1.033 1.50 0.6 0.89", "167 In2Zn 1.053 1.47 1.0 0.89", "168 In3Zn 1.024 1.56 0.9 1.00", "169 In2Ga 0.996 1.77 1.2 0.16", "170 In4 0.998 1.79 0.8 0.86", "171 In4 0.983 2.07 0.5 0.76", "172 In3 0.967 2.23 0.3 0.89", "173 In3 0.972 2.17 0.3 0.47", "174 In4 1.028 1.49 0.4 0.86", "175 In3 0.990 1.78 0.2 0.19", "176 In4 0.989 1.79 0.3 1.33"], "mean_eV": 0.82, "standard_deviation_eV": 0.38, "mean_by_metals_eV": {"In2Zn2": "0.45 at 3 sites", "In3": "0.60 at 22 sites", "In2Ga": "0.62 at 7 sites", "In4": "0.86 at 39 sites", "In3Zn": "1.05 at 15 sites", "In3Ga": "1.08 at 10 sites"}}, "O_on_which_no_minimum_was_kept": {"Ga2Zn": 1, "In2Ga": 1, "In4": 1}, "cell's_gap_eV": {"r²SCAN": 1.04, "HSE06": 2.03, "DD-PBE0": 2.72, "HISS": 2.94, "HSE06, relaxed": 2.1}, "lowest_at_charge_+1": [{"site": "O 139 (In3)", "its_metals_in_the_perfect_film_(and_how_many_O_each_has)": "In at 2.05 Å (5 O), In at 2.08 Å (6 O), In at 2.12 Å (6 O)", "hydrogen_is": "a hydroxyl", "hydrogen": [{"nearest_O_Å": 0.994, "next_O_Å": 1.79, "between_those_O_Å": 2.76, "nearest_O's_metals": "In at 2.18 Å (6 O), In at 2.22 Å (6 O), In at 2.32 Å (6 O)", "Bader_charge_e": 0.62}], "H's_wavenumbers_cm⁻¹": [3174, 1076, 958], "film's_change": {"furthest_move": "O by 0.32 Å"}, "atoms_within_3.5_Å_xyz": "H 0.00 0.00 0.00; O -0.14 -0.39 0.90; O 0.43 1.12 -1.34; O 1.58 1.60 1.28; In -0.68 1.35 2.16; In 1.98 -0.44 1.85; In -0.61 -2.49 1.26; Zn -0.19 2.86 -0.56; O 2.89 -0.44 -0.12; Ga -0.11 0.59 -3.01; In 2.47 1.67 -0.74; O -1.51 2.61 0.76; O -2.48 -1.91 0.02; O -0.95 -1.08 -2.80; O 1.31 -3.10 0.47; In -2.77 -0.93 -1.82", "formation_energy_eV": {"r²SCAN": -1.69, "HSE06": -1.57, "DD-PBE0": -1.27, "HISS": -1.25, "HSE06, relaxed": -1.53}}, {"site": "O 169 (In2Ga)", "its_metals_in_the_perfect_film_(and_how_many_O_each_has)": "Ga at 1.91 Å (5 O), In at 2.07 Å (5 O), In at 2.25 Å (6 O)", "hydrogen_is": "a hydroxyl", "hydrogen": [{"nearest_O_Å": 0.996, "next_O_Å": 1.77, "between_those_O_Å": 2.75, "nearest_O's_metals": "Ga at 1.86 Å (5 O), In at 2.24 Å (6 O)", "Bader_charge_e": 0.62}], "H's_wavenumbers_cm⁻¹": [3112, 1174, 957], "film's_change": {"furthest_move": "Ga by 1.25 Å", "move_over_0.5_Å": "1 Ga and 5 O", "bonds_broken": "2 In–O and 1 Ga–O", "bonds_made": "3 In–O and 1 Ga–O"}, "atoms_within_3.5_Å_xyz": "H 0.00 0.00 0.00; O 0.08 0.91 0.40; O 0.24 -1.53 -0.86; Ga -1.34 1.18 1.57; O 1.49 -1.23 1.66; In 2.23 -1.24 -0.39; O -1.71 0.78 -1.79; In -0.69 2.46 -1.02; In -0.65 -0.90 -2.69; O -2.82 -0.03 1.10; Zn -1.00 -3.02 -0.63; In 2.34 0.46 2.43", "formation_energy_eV": {"r²SCAN": -1.53, "HSE06": -1.62, "DD-PBE0": -1.32, "HISS": -1.55, "HSE06, relaxed": -1.58}}], "lowest_H⁻_at_charge_−1,_from_177_starts": [{"hydrogen_is": "H on metal", "hydrogen": [{"nearest_O_Å": 2.503, "its_metals": "In at 1.79 Å (5 O), In at 1.89 Å (5 O)", "Bader_charge_e": -0.43}], "H's_wavenumbers_cm⁻¹": [1796, 780, 600], "film's_change": {"furthest_move": "O by 1.40 Å", "move_over_0.5_Å": "2 O and 1 In", "bonds_broken": "2 In–O", "bonds_made": "2 In–O"}, "atoms_within_3.5_Å_xyz": "H 0.00 0.00 0.00; In 0.93 -0.78 -1.31; In -0.17 1.52 1.11; O -2.16 1.24 0.27; O 1.77 -2.02 0.40; O 1.17 2.50 -0.30; O 1.70 1.08 1.98; O -1.69 -0.39 -2.30; O -0.33 -2.63 -1.18; O -1.05 -1.74 2.11; O 2.94 -0.03 -1.03; O 0.69 1.03 -2.86; In -3.18 -0.25 -0.83; Zn -1.41 -3.02 0.54; In 0.97 -2.30 2.33; In 2.99 1.68 0.40; Ga -1.13 1.22 -3.07; O -1.26 1.29 2.99", "formation_energy_eV": {"r²SCAN": 0.78, "HSE06": 0.68, "DD-PBE0": 0.37, "HISS": 0.25, "HSE06, relaxed": 0.66}}, {"hydrogen_is": "H on metal", "hydrogen": [{"nearest_O_Å": 2.291, "its_metals": "Ga at 1.53 Å (3 O), In at 2.10 Å (5 O)", "Bader_charge_e": -0.36}], "H's_wavenumbers_cm⁻¹": [2055, 822, 657], "film's_change": {"furthest_move": "O by 1.26 Å", "move_over_0.5_Å": "3 O", "bonds_broken": "1 In–O and 2 Ga–O", "bonds_made": "2 In–O and 1 Ga–O"}, "atoms_within_3.5_Å_xyz": "H 0.00 0.00 0.00; Ga 0.37 -0.05 1.48; In 0.38 1.80 -1.01; O -0.85 0.39 -2.09; O -2.24 -0.62 0.80; O 1.87 -1.25 1.44; O 2.33 0.94 -0.93; O -1.35 2.48 0.04; O 1.18 -2.27 -1.30; O 0.79 1.62 2.28; O -0.64 -0.49 2.98; In -2.70 -0.89 -1.26; In 2.87 -1.19 -0.85; In 0.15 -1.35 -2.95", "formation_energy_eV": {"r²SCAN": 1.16, "HSE06": 1.07, "DD-PBE0": 0.76, "HISS": 0.72, "HSE06, relaxed": 1.03}}], "level_(+1/−1)_with_H⁻_alone_at_−1,_from_the_conduction_edge_eV": {"r²SCAN": 1.23, "HSE06": 1.15, "DD-PBE0": 0.85, "HISS": 0.9, "HSE06, relaxed": 1.12}, "methods_agree_on_its_sign": true, "lowest_hydroxyls_beside_two_trapped_electrons_at_charge_−1,_from_379_starts": [{"hydrogen_is": "a hydroxyl", "hydrogen": [{"nearest_O_Å": 0.967, "next_O_Å": 2.44, "between_those_O_Å": 2.85, "nearest_O's_metals": "In at 2.16 Å (5 O), In at 2.18 Å (6 O), In at 2.42 Å (7 O)", "Bader_charge_e": 0.56}], "trapped_electrons": {"of_the_highest_filled_level": "In with 4 O has 14% (and gains 0.48 e), In with 5 O has 13% (and gains 0.41 e)", "closest_of_those_metals": "In–In at 2.97 Å, against 3.39 in the perfect film"}, "H's_wavenumbers_cm⁻¹": [3677, 724, 544], "film's_change": {"furthest_move": "O by 1.49 Å", "move_over_0.5_Å": "1 O", "bonds_broken": "2 In–O", "bonds_made": "2 In–O"}, "atoms_within_3.5_Å_xyz": "H 0.00 0.00 0.00; O 0.83 0.46 0.19; O 0.30 -1.00 -2.20; In -0.65 -1.65 1.90; O -1.95 0.68 -1.59; In 0.39 2.50 0.77; O -1.34 1.76 1.65; In 1.77 0.81 -2.01; O -2.50 -0.94 0.96; In 2.59 -0.45 1.08; In 0.46 -2.81 -0.60; O 0.55 2.51 -1.40; Ga -1.52 -0.87 -2.41; In -2.78 1.12 0.26; O 1.27 -1.06 2.60; O 2.54 -2.12 -0.37; O 3.34 0.76 -0.50", "formation_energy_eV": {"r²SCAN": 0.46, "HSE06": 0.36, "DD-PBE0": 0.09, "HISS": 0.23, "HSE06, relaxed": 0.3}, "notes": ["Here, in r²SCAN, HSE06, HISS and relaxed HSE06, the highest filled level lies over the conduction edge or within 0.3 eV of it, so in a larger cell the band may take its electrons.", "It was relaxed from a minimum that the search at a single site met, and then tested and converged like the others."]}, {"hydrogen_is": "a hydroxyl", "hydrogen": [{"nearest_O_Å": 0.97, "next_O_Å": 2.38, "between_those_O_Å": 3.27, "nearest_O's_metals": "In at 2.19 Å (6 O), In at 2.29 Å (6 O), In at 2.33 Å (6 O)", "Bader_charge_e": 0.6}], "trapped_electrons": {"of_the_highest_filled_level": "In with 4 O has 22% (and gains 0.67 e), In with 5 O has 14% (and gains 0.43 e)", "closest_of_those_metals": "In–In at 3.07 Å, against 3.70 in the perfect film"}, "H's_wavenumbers_cm⁻¹": [3675, 795, 668], "film's_change": {"furthest_move": "O by 3.27 Å", "move_over_0.5_Å": "5 O and 1 In", "bonds_broken": "6 In–O and 1 Ga–O", "bonds_made": "7 In–O and 1 Ga–O"}, "atoms_within_3.5_Å_xyz": "H 0.00 0.00 0.00; O -0.10 0.09 -0.96; O 0.47 0.87 2.16; O 2.37 -1.03 -0.01; O 0.16 -2.06 1.61; In 1.67 -0.64 -2.03; In -0.15 2.24 -1.74; O 0.89 2.76 0.10; In 1.83 -0.87 2.10; In -1.62 -0.78 -2.50; In -0.72 -3.32 0.08; O -1.89 2.83 -0.41; O -1.26 -2.70 -1.80", "formation_energy_eV": {"r²SCAN": 1.23, "HSE06": 1.28, "DD-PBE0": 0.98, "HISS": 1.32, "HSE06, relaxed": 1.21}, "notes": ["Here, in r²SCAN, the highest filled level lies over the conduction edge or within 0.3 eV of it, so in a larger cell the band may take its electrons.", "The film doesn't go back once this form is undone, but in r²SCAN stays 1.09 eV over where it began, which could hide a gain of its own."]}, {"hydrogen_is": "a hydroxyl", "hydrogen": [{"nearest_O_Å": 0.973, "next_O_Å": 2.31, "between_those_O_Å": 3.16, "nearest_O's_metals": "In at 2.24 Å (6 O), In at 2.27 Å (6 O), In at 2.30 Å (6 O)", "Bader_charge_e": 0.6}], "trapped_electrons": {"of_the_highest_filled_level": "In with 4 O has 20% (and gains 0.63 e), In with 5 O has 10% (and gains 0.31 e)", "closest_of_those_metals": "In–In at 3.16 Å, against 3.80 in the perfect film"}, "H's_wavenumbers_cm⁻¹": [3616, 757, 688], "film's_change": {"furthest_move": "O by 1.86 Å", "move_over_0.5_Å": "4 O and 1 In", "bonds_broken": "3 In–O", "bonds_made": "1 In–O and 1 Ga–O"}, "atoms_within_3.5_Å_xyz": "H 0.00 0.00 0.00; O 0.37 0.14 -0.89; O -1.95 -0.14 1.24; O 0.46 -1.96 1.80; In 0.34 2.32 -1.52; In -1.04 -0.63 -2.53; O 1.02 1.07 2.42; In 2.11 -0.61 1.89; In 2.23 -0.54 -1.94; O 2.90 -1.03 0.03; Ga -1.35 -1.53 2.40; O 1.40 2.87 0.24; O -1.47 2.84 -0.13; O -0.71 -2.60 -1.79; In -0.18 -3.28 0.09; O -2.90 -0.17 -1.56; O -0.96 1.47 -2.83; In -3.20 -1.39 0.05", "formation_energy_eV": {"r²SCAN": 1.26, "HSE06": 1.19, "DD-PBE0": 0.91, "HISS": 1.07, "HSE06, relaxed": 1.13}, "notes": ["Here, in r²SCAN and HSE06, the highest filled level lies over the conduction edge or within 0.3 eV of it, so in a larger cell the band may take its electrons."]}, {"hydrogen_is": "a hydroxyl", "hydrogen": [{"nearest_O_Å": 0.975, "next_O_Å": 2.35, "between_those_O_Å": 3.17, "nearest_O's_metals": "In at 2.30 Å (6 O), In at 2.32 Å (6 O)", "Bader_charge_e": 0.57}], "trapped_electrons": {"of_the_highest_filled_level": "In with 4 O has 18% (and gains 0.52 e), In with 4 O has 17% (and gains 0.50 e)", "closest_of_those_metals": "In–In at 3.11 Å, against 3.65 in the perfect film"}, "H's_wavenumbers_cm⁻¹": [3599, 926, 571], "film's_change": {"furthest_move": "O by 1.35 Å", "move_over_0.5_Å": "2 O", "bonds_broken": "1 In–O", "bonds_made": "1 Ga–O"}, "atoms_within_3.5_Å_xyz": "H 0.00 0.00 0.00; O -0.98 0.01 -0.01; O 1.82 -1.33 -0.68; In -1.42 -0.63 -2.17; O 1.87 1.52 -1.33; In -1.65 1.58 1.55; Zn 0.52 -1.02 2.67; O -0.96 2.84 0.02; O -1.15 -2.53 -1.11; O -0.23 0.75 2.90; O -0.17 -2.52 1.66; In -2.20 -2.19 0.90; In 0.87 -3.15 -0.10; O -0.66 1.11 -3.12; In 1.07 3.19 -0.25", "formation_energy_eV": {"r²SCAN": 1.38, "HSE06": 1.37, "DD-PBE0": 1.08, "HISS": 1.44, "HSE06, relaxed": 1.32}, "notes": ["Here, in r²SCAN, the highest filled level lies over the conduction edge or within 0.3 eV of it, so in a larger cell the band may take its electrons."]}], "that_level_with_the_lower_of_H⁻_and_a_hydroxyl_beside_two_trapped_electrons_eV": {"r²SCAN": 1.07, "HSE06": 0.99, "DD-PBE0": 0.71, "HISS": 0.89, "HSE06, relaxed": 0.94}, "methods_agree_on_that_one's_sign": true, "note_on_it": "In r²SCAN, HSE06, HISS and relaxed HSE06 it rests on a shallow trap, whose electrons the band may take in a larger cell.", "notes": ["The defect was undone at 82 minima of charge +1, and the film gained under 0.05 eV at each."], "run_times": ["rough r²SCAN relaxations of a search, in our DFT code, 185 runs (177 to 178 atoms): 60 to 2,614 s each on 4 vCPUs (AMD EPYC, Intel Xeon).", "r²SCAN single points at the search's sites, with the search for lower states, in our DFT code, 5 runs (178 atoms): 28 to 95 s each on one H200.", "r²SCAN relaxation and single point, in our DFT code, 8 runs (177 to 178 atoms): 233 to 401 s each on 8 vCPUs (AMD EPYC, AMD EPYC 9755, Intel Xeon).", "single points in HSE06, DD-PBE0, HISS, with the search for lower states, in our DFT code (178 atoms): 767 s on 16 vCPUs (AMD EPYC).", "HSE06 relaxation and single point, in our DFT code, 6 runs (178 atoms): 23 to 56 s each on one H100.", "single points in HSE06, DD-PBE0, HISS, with the search for lower states, in our DFT code, 11 runs (178 atoms): 41 to 60 s each on one H100.", "r²SCAN relaxation and single point, in our DFT code, 11 runs (177 to 178 atoms): 12 to 15 s each on one H200.", "single points in HSE06, DD-PBE0, HISS, with the search for lower states, in our DFT code, 19 runs (177 to 178 atoms): 38 to 62 s each on one H200.", "HSE06 relaxation and single point, in our DFT code, 11 runs (177 to 178 atoms): 21 to 31 s each on one H200.", "rough r²SCAN relaxations of a search, in our DFT code (177 atoms): 35 s on 8 vCPUs (AMD EPYC).", "single points in r²SCAN, HSE06, DD-PBE0, HISS, with the search for lower states, in our DFT code (177 atoms): 131 s on one H200.", "single points in HSE06, with the search for lower states, in our DFT code (177 atoms): 39 s on one H200.", "the whole cell's rough r²SCAN force constants, by finite differences, in our DFT code, 18 runs (178 atoms): 141 to 154 s each on one H200.", "r²SCAN saddle search and single point, in our DFT code, 10 runs (178 atoms): 13 to 19 s each on one H200.", "HSE06 saddle search and single point, in our DFT code, 10 runs (178 atoms): 30 to 86 s each on one H200.", "the molecule H₂ in each method, in our DFT code (2 atoms): 65 s on one H200.", "r²SCAN saddle search and single point, in our DFT code, 4 runs (178 atoms): 258 to 478 s each on 8 vCPUs (AMD EPYC, Intel Xeon).", "HSE06 saddle search and single point, in our DFT code, 4 runs (178 atoms): 34 to 37 s each on one H100.", "the whole cell's rough r²SCAN force constants, by finite differences, in our DFT code, 4 runs (178 atoms): 170 to 214 s each on one H100.", "r²SCAN force constants by finite differences, in our DFT code, 8 runs (178 atoms): 15 to 20 s each on one H200.", "r²SCAN force constants by finite differences, in our DFT code, 6 runs (178 atoms): 196 to 726 s each on 8 vCPUs (AMD EPYC, AMD EPYC 9755)."]}